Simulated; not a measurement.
{"formula": "Mg8IrAg2", "space_group": "Immm", "property": "orbital make-up of the electronic states", "method": {"name": "r²SCAN, with Löwdin's projections of the states", "program": "our DFT code", "known_error": "In our tests on 61 crystals, our DFT code and VASP agreed within 0.05 eV on a centre and 1 point on a share nine times in ten, but another choice of orbitals often changes a share by 10 to 60% of itself, and typically moves a centre by 0.1 eV, or by 0.3 for an early metal's d and 0.7 for a metal's p."}, "notes": ["Our DFT code projects the states on free atoms' orbitals, made orthogonal by Löwdin's method, and our own script averages over energy, so counts and shares are approximate.", "A shell's centre is the mean energy of the middle 80% of its filled states, over all its element's atoms, and its marks are the means around their 10% and 90% points. Its count includes its share of the bonds, so a formally empty shell has one too.", "Energies are from the Fermi level, and states are counted down to −12 eV. A shell may have gaps between its marks, so its centre is a mean and needn't be a level. Weight in a distant band can pull a mark far out, and the centre too.", "Densities of states are of both spins, and are converged to about 5%, except beside narrow peaks and in dips. Those at the Fermi level are averaged over about 0.1 eV, so beside a steep edge they take in its tail.", "These states are calculated without spin–orbit coupling, which would split Ir 5d."], "caution": "Some of these results are doubtful; see the notes after them.", "structure": {"cell": {"a": 4.523, "b": 7.444, "c": 12.457}, "sites": [["Mg", "4g", 0, 0.2984, 0], ["Mg", "4i", 0, 0, 0.1387], ["Mg", "8l", 0, 0.2263, 0.3499], ["Ir", "2b", 0, 0.5, 0.5], ["Ag", "4j", 0.5, 0, 0.3062]], "relaxed_in": "r²SCAN", "starting_structure": "a calculated one from the Alexandria database"}, "values": {"filled_shells": {"Ir 5d": {"electrons_per_atom": 8.7, "centre_eV": -2.24, "lower_mark_eV": -3.2, "upper_mark_eV": -1.1}, "Ag 4d": {"electrons_per_atom": 9.9, "centre_eV": -5.57, "lower_mark_eV": -5.8, "upper_mark_eV": -5.2}}, "states_at_the_fermi_level_per_eV_per_atom": 0.3, "mean_states_per_eV_per_atom_in_ranges_from_the_fermi_level": {"−1.5 to 0 eV": 0.37, "−0.3 to 0 eV": 0.31, "0 to 0.3 eV": 0.35, "0 to 1.5 eV": 0.29}, "shares_at_the_fermi_level_percent": {"Ir 5d": 12, "Ag 4d": 1, "the rest": 86}, "states_at_the_fermi_level_per_eV_per_atom_of_its_element": {"Ir 5d": 0.41, "Ag 4d": 0.022}}, "ground_state": {"method": "r²SCAN", "program": "our DFT code", "energy_above_hull_meV_per_atom": 41, "magnetic_order": "none"}, "repeats": [{"of": "the analysis of the shells", "report": ["Our own script projected VASP's r²SCAN states of our DFT code's structure on free atoms' orbitals, made orthogonal by Löwdin's method, so counts and shares are approximate.", "Filled states per atom, of the shells that this analysis covers, with their centre, and in brackets their mean energies around the 10% and the 90% mark: Ir 5d, 8.8 electrons at −2.23 eV (−3.17 to −1.12); Ag 4d, 9.9 electrons at −5.56 eV (−5.82 to −5.15).", "Energies are from the Fermi level, and states are counted down to −12 eV. A shell may have gaps between its marks, and a little weight in a distant band can pull either one far out."]}, {"of": "the analysis of the Fermi level", "report": ["Our own script projected VASP's r²SCAN states of our DFT code's structure on free atoms' orbitals, made orthogonal by Löwdin's method, so counts and shares are approximate.", "States at the Fermi level, per eV and per atom of each element: Ir 5d 0.414 and Ag 4d 0.022. So the states there are 13% Ir 5d, 1% Ag 4d and 86% in other orbitals.", "All the states, of both spins, per eV and atom: 0.301 at the Fermi level. Below it they average 0.308 over 0.3 eV and 0.374 over 1.5 eV, and above it 0.346 and 0.288.", "Within 1.5 eV of the Fermi level, and averaged over about 0.1 eV, that density is highest (0.47) at the lower end of that range. It is lowest (0.21) at +1.30 eV."]}], "notes_on_the_results": {"notes": ["Within 1.5 eV of the Fermi level the density of states, per eV and atom and averaged over about 0.1 eV, is highest (0.46) at the lower end of that range. Within 1.5 eV of the Fermi level it is lowest (0.21) at +1.30 eV.", "The rest of the states lies in shells that aren't named, such as most elements' outer s, or in no orbital, as between the atoms. At the Fermi level it is so large that the named shells are a poor description. Most metals' empty p shells aren't projected on, so their neighbours' counts and shares take in part of that weight."]}, "run_times": {"this_property": ["Our DFT code, r²SCAN single point with density of states (11 atoms, 8×8×8 k-mesh, 16×16×16 k-mesh for the density of states): 36 s on 16 vCPUs (AMD EPYC)."]}}